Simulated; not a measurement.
{"defect": "a dangling bond on O, backed by one Si", "passivant": "H", "place": "5.4 Å into the amorphous SiO₂ from interface 1, stretched Si(001) under SiO₂", "stack": "SiO₂ on stretched Si(001)", "series": ["H on the dangling bonds in a stack of SiO₂ on stretched Si(001)", "H, at the dangling bond that H115 leaves in a stack of SiO₂ on Si(001) (model 3), and in stacks of the same bonding, by the stack's biaxial strain"], "model": "The clean cell has 208 atoms and is 11.1 × 11.1 Å in the plane. It repeats 18 Å of Si and 12 Å of amorphous SiO₂, with no vacuum. In the plane the Si is stretched by 1.5% from r²SCAN's lattice constant (a = 5.444 Å), and the oxide with it. The film is one small, fully bonded network of about 2.1 g/cm³, which stands in for the glass. The channel's atoms with one, two and three bonds to O number 2, 5 and 2 at interface 1, and 2, 5 and 0 at interface 2. The cell has the bonds of a model of SiO₂ on Si(001). That is one of 48 networks that were annealed by switching bonds under a model of springs, with six H atoms on chosen sorts of site. The learned potential PET-MAD relaxed the lowest, and r²SCAN chose among eight for a low energy, a clean gap, a small field in the channel and a usual density. The cell was aged until 47 anneals and pushes with PET-MAD proposed nothing that r²SCAN put 0.01 eV lower. r²SCAN then relaxed its atoms and its period. A real interface has many local structures, and this is only one. The disorder of so small a cell leaves a built-in field of about 0.5 V/nm in the film, in HSE06, which shifts its levels with depth.", "method": "Plane-wave PAW DFT in our DFT code, with waves that fade out about a cutoff of 510 eV and end at 561, the one k-point (¼, ¼, ¼) and 0.01 eV of Gaussian smearing. The meta-GGA r²SCAN and the screened hybrid HSE06 each relaxed all the atoms, at a fixed lattice. The learned potential PET-MAD, which knows no charge, relaxed 11 starts of the bare defect and 13 with the passivant, and proposed their forms. Rough neutral single points, and then the relaxed states' orbitals, suggested which charges could be stable with the Fermi level between about -1.6 and 2.5 eV on HSE06's scale below. No charge past ±4 was tried, nor past ±2 in a cell that differs from the clean one only by an O atom or an added H. r²SCAN relaxed the likeliest forms, and any that were built by rule, with the charge +1, 0 or −1 when bare and 0 with the passivant. In each charge that the passivated one held, it also relaxed any new form among the lowest two that another learned potential found from those forms and 32 or more distortions. HSE06 relaxed the lowest of them, and further starts. Each charge's lowest state was then solved again with a free spin and a search for lower electronic states. A charge counts only if it stays at the defect, and its periodic images are removed by this study's own solution of Komsa and Pasquarello's model for layered dielectrics. The single points are only of the charges that HSE06 holds. So small a cell can't show a shallow level. A layer's band edges are calculated apart, in the same functional on a k-mesh, and lined up by the potential at its inner atoms. They are the bulk material's, and lack a thin layer's confinement, though a monolayer's are those of the lone sheet. A crystal's have r²SCAN's shift from spin–orbit coupling, which nothing else has, and a glass's lie in the tails of its bands. No energy has vibrations or temperature.", "known_errors": "Against 10 measured activation energies of H₂'s reaction with dangling bonds and of the H's loss, with zero-point terms, HSE06 was 0.35 eV off on average (16% of their size). That missed our marks, but beat predicting no change between like cases. The others' mean misses were: HISS 0.36 eV (17%), r²SCAN 0.39 eV (18%). At the Si and Ge of a channel, its barriers counted from H₂ in the gas were on average 0.33 eV too low (21%), and its energies to free an H atom 0.48 eV too high (18%). Some of the measured barriers count from H₂ dissolved in the oxide, which could move that first error by 0.1 eV (6%) either way. Those are all in Si, SiGe, SiC or SiO₂, and no other material's, passivant's or step's energy was checked. r²SCAN's anharmonic X–H stretches were on average 2.6% from 12 measured ones, some of them on free surfaces. That failed our check, as it did no better between like cases than predicting no change. Against 10 measured levels of dangling bonds at Si and SiC under SiO₂, HSE06 was 0.58 eV off on average (28% of the gap). That failed our check, as it did no better between like cases than predicting no change. On Si its +1/0 levels were on average 0.31 eV too low (28%), and its 0/−1 levels 0.13 eV too high (12%). On SiC those of a C adatom over a second-layer C, which may not be the measured centre, were 2.01 eV too high (62%). Against 46 measured levels of main-group defects in bulk crystals, placed in the middle of such stacks' channels, HSE06 gave a value for 43, and was 0.13 eV off on average (7% of the gap). That missed our marks, but beat predicting no change between like cases. Against 24 measured levels of transition metals placed likewise, HSE06 was 0.18 eV off on average (13% of the gap). That passed our check. Against 9 measured levels in insulators, which are less surely assigned, HSE06 gave a value for 7, and was 0.54 eV off on average (8% of the insulator's calculated gap), mostly too low. That missed our marks, but beat predicting no change between like cases. Against 36 measured valence offsets at insulators, HSE06 was 0.73 eV off on average (36% of their size), mostly too low. That missed our marks, but beat predicting no change between like cases. HSE06's isotropic hyperfine couplings were a median of 22% from 9 measured ones. That missed our marks, but beat predicting no change between like cases. A 4×4 k-mesh moved r²SCAN's formation energies of seven defects by up to 0.03 eV (about 1%) in a stack on Si that is 12 Å wide, and a Si vacancy's by 0.18 eV (about 5%) in one of 11 Å. The search for forms had one round unless the method says two, and it can miss a lower one, above all in a glass. After one round, a harder search put some charge over 0.1 eV lower in r²SCAN in 18 of 70 random defects, by 0.55 eV on average (19% of those formation energies) and up to 1.3. After two, a third round did so in 8 of 50 others, by 0.47 eV on average (23% of those formation energies) and up to 1.0. A state with fewer than two unpaired electrons had our DFT code's light search for lower electronic states, and its standard one lowered none of 180 such states. In 139 defects, VASP's r²SCAN levels on the same structures differed by 0.02 eV on average (0.8% of the first layer's HSE06 gap). In 73 cases drawn at random, a wider search from another seed found a passivated form over 0.1 eV lower in r²SCAN for 21, by up to 3.44 eV (74% of its binding energy). In 69 cases, VASP's r²SCAN binding energy on the same structures differed by 0.03 eV on average (0.5%).", "notes": ["The passivated site is the clean stack's own, which was built round this H.", "In each charge the search preferred forms in which the passivant stays as a cap on that atom. One with other bonds can be lower.", "The lone interstitial: In HSE06's charge +1 it brings the new bond O114–H209.", "Bare: In charge −1 the atoms ended in different forms in HSE06 and r²SCAN, so part of their difference is one of structure.", "Bare: The defect may have further levels in its own layer's wider gap, since a charge whose orbital lies in the bands of Si can't be kept on it here.", "Bare: At a level outside the gap of Si, one of the two charges would in time give its carrier to those bands. It stays at the defect here, since this thin cell's gap is wider or its own atoms hold it.", "With the passivant: No other charge was run, as no form had an orbital at the defect that could take one in that range. This cell can't show a shallow level.", "With the passivant: The defect may have further levels in its own layer's wider gap, since a charge whose orbital lies in the bands of Si can't be kept on it here."], "conventions": "Edges, levels and orbitals count from each functional's own valence edge of Si, where that layer comes nearest to the bare defect, though a lone interstitial inside that layer counts from the edge at its own place. A built-in field makes that edge vary with depth, which moves any energy that changes the charge. A binding energy is what it takes to remove the passivant, and a reaction energy is negative where passivation gives energy off. An energy at an edge or at mid-gap has the Fermi level there in Si, and each defect in its lowest held charge. Atoms keep their numbers in the clean stack, added ones follow those, and z runs across the layers. Each near atom is at its periodic image nearest the defect, so a bond may cross the cell's edge. An IAO charge is an atom's charge in our DFT code's intrinsic atomic orbitals.", "band_edges_eV": {"HSE06": {"Si": {"valence": 0.0, "conduction": 0.88}, "amorphous SiO₂": {"valence": -3.87, "conduction": 3.6}}, "HISS": {"Si": {"valence": 0.0, "conduction": 1.14}, "amorphous SiO₂": {"valence": -4.38, "conduction": 4.17}}, "TASK": {"Si": {"valence": 0.0, "conduction": 0.73}, "amorphous SiO₂": {"valence": -3.68, "conduction": 4.82}}, "r²SCAN": {"Si": {"valence": 0.0, "conduction": 0.51}, "amorphous SiO₂": {"valence": -3.28, "conduction": 3.08}}, "G₀W₀ from HSE06, in the bulk crystal, on HSE06's scale, with no like correction to the defect's levels": {"known_error": "G₀W₀'s edges aren't shown to be better than the hybrids'. It has no vertex terms or vibrations, its gap of Si is 1.41 eV, or 26% over the 1.12 measured at room temperature, and a start from r²SCAN made seven crystals' gaps 6 to 15% narrower.", "Si": {"valence": -0.55, "conduction": 0.61}}}, "binding_energy_eV": {"against a free H atom": {"with both in charge 0": {"HSE06": 5.39, "HISS": 5.41}, "at the valence edge": {"HSE06": 5.21, "HISS": 5.41, "r²SCAN": 4.86}, "at mid-gap": {"HSE06": 4.77, "HISS": 4.93, "r²SCAN": 4.61}, "at the conduction edge": {"HSE06": 4.33, "HISS": 4.35, "r²SCAN": 4.35}}, "against interstitial H, as found at one place 5.2 Å into the amorphous SiO₂": {"at the valence edge, where HSE06 gives that the charge +1": {"HSE06": 3.5, "r²SCAN": 3.43}, "at mid-gap, where HSE06 gives that the charge +1": {"HSE06": 3.5, "r²SCAN": 3.43}, "at the conduction edge, where HSE06 gives that the charge +1": {"HSE06": 3.5, "r²SCAN": 3.43}}}, "reaction_energy_at_mid-gap_eV": {"exchanging atoms with H₂ molecules": {"HSE06": -2.5, "HISS": -2.66, "r²SCAN": -2.27}}, "effect on the gap of Si": {"bare, it has the charge −1 across the gap, as a fixed charge or an ionised acceptor; with the passivant, it is neutral across the gap": ["HSE06", "r²SCAN"], "bare, it has a deep level in the gap; with the passivant, it is neutral across the gap": ["HISS"]}, "lowest_held_charges_as_the_Fermi_level_rises_through_that_gap": {"bare": {"HSE06": ["−1"], "HISS": ["0", "−1"], "TASK": ["−1"], "r²SCAN": ["−1"]}, "passivated": {"HSE06": ["0"], "HISS": ["0"], "r²SCAN": ["0"]}}, "charge_transition_levels_eV": {"bare": {"0/−1": {"HSE06": -0.18, "HISS": 0.09, "TASK": -0.68}}, "passivated": "No deep level was found."}, "agreement_of_the_functionals": {"spread_of_the_binding_energy_at_mid-gap": "0.32 eV, or 7% of HSE06's binding energy", "all_give_the_reaction_with_the_elements_one_sign": true, "all_give_one_effect_on_the_gap": false}, "bare_at_mid-gap_in_HSE06": [{"charge": "−1", "net_spin_moment_mu_B": 0, "atoms": [{"atom": "O114", "bonds_angstrom": {"Si124": 1.533}, "iao_charge": -1.06, "iao_charge_in_the_clean_stack": -0.86}], "largest_move_of_a_host_atom_angstrom": {"within 5 Å": 0.33, "beyond": 0.13}, "localised_orbitals": [{"eV": -1.8, "spin": "both", "filling": 1.0, "share_on_the_near_atoms": 0.97, "largest_shares": {"O114": 0.7}}, {"eV": -0.23, "spin": "both", "filling": 1.0, "share_on_the_near_atoms": 0.99, "largest_shares": {"O114": 0.84}}, {"eV": -0.2, "spin": "both", "filling": 1.0, "share_on_the_near_atoms": 0.99, "largest_shares": {"O114": 0.83}}], "included_correction_for_periodic_images_eV": 0.18}], "passivated_in_HSE06": [{"charge": "0", "net_spin_moment_mu_B": 0, "atoms": [{"atom": "O114", "bonds_angstrom": {"H115": 0.96, "Si124": 1.609}, "bond_angles_degrees": [120.6], "iao_charge": -0.86, "iao_charge_in_the_clean_stack": -0.86}, {"atom": "H115", "bonds_angstrom": {"O114": 0.96}, "iao_charge": 0.4, "iao_charge_in_the_clean_stack": 0.4}], "distances_across_the_defect_angstrom": {"O114–H115": 0.96}, "largest_move_of_a_host_atom_angstrom": {"within 5 Å": 0.01, "beyond": 0.0}, "included_correction_for_periodic_images_eV": 0.0, "near_atoms_angstrom": {"O114": [-0.21, -0.23, -0.36], "H115": [0.21, 0.23, 0.36], "Si124": [0.02, 0.21, -1.89], "O148": [0.92, 1.19, 1.83], "O168": [1.7, 2.19, -0.37], "O166": [-0.13, 1.84, -2.11], "O157": [1.47, -0.24, -2.45], "O162": [-1.06, -0.39, 2.65], "O177": [-1.14, -0.56, -2.7], "Si142": [0.22, 0.49, 3.11], "Si119": [2.14, 2.04, 1.17], "Si126": [0.56, 2.99, -1.19], "O158": [3.46, -0.6, -0.72], "O147": [-0.49, 3.62, -0.14], "Si127": [2.96, -0.81, -2.24], "O180": [3.51, 1.21, 1.19], "O178": [1.35, -0.44, 3.79], "Si138": [-1.81, -1.9, -3.27], "O192": [-1.17, -3.29, -2.71]}}], "hydrogen's_vibrations_in_r²SCAN": {"charge": "0", "stretches_with_only_that_bond's_atoms_moving_per_cm": [{"bond": "O114–H115", "length_angstrom": 0.963, "with_H": {"harmonic": 3738, "anharmonic_fundamental": 3526}, "with_D": {"harmonic": 2721, "anharmonic_fundamental": 2609}}], "harmonic_modes_of_its_H_with_all_other_atoms_held_per_cm": [456, 902, 3629], "their_zero_point_energy_eV": {"H": 0.309, "D": 0.219}}, "higher_forms_with_the_passivant": {"charge 0": {"r²SCAN": [{"eV_higher": 0.04, "net_spin_moment_mu_B": 0}]}}, "run_times": ["r²SCAN relaxation in our DFT code, 8 runs (207 to 208 atoms): 33 to 247 s each on 16 vCPUs (AMD EPYC, Intel Xeon).", "search of the defect's forms with the learned potential PET-MAD, 4 runs (207 to 209 atoms): 208 to 429 s each on 16 vCPUs (AMD EPYC, Intel Xeon).", "r²SCAN single point with a search for lower states in our DFT code, 2 runs (207 to 208 atoms): 78 to 193 s each on 16 vCPUs (AMD EPYC, Intel Xeon).", "r²SCAN rough single points on the proposed forms in our DFT code, 10 runs (207 to 209 atoms): 47 to 98 s each on 16 vCPUs (AMD EPYC, Intel Xeon).", "HSE06 relaxation in our DFT code (208 atoms): 215 s on 16 vCPUs (AMD EPYC).", "HSE06 single point with a search for lower states in our DFT code, 3 runs (207 to 208 atoms): 25 to 48 s each on one H200.", "HSE06 relaxation in our DFT code, 4 runs (207 atoms): 18 to 46 s each on one H200.", "HISS single point with a search for lower states in our DFT code, 3 runs (207 to 208 atoms): 53 to 82 s each on one H200.", "TASK single point with a search for lower states in our DFT code, 3 runs (207 to 208 atoms): 73 to 482 s each on 16 vCPUs (AMD EPYC, Intel Xeon).", "r²SCAN relaxation in our DFT code, 31 runs (208 to 209 atoms): 9 to 31 s each on one H100.", "relaxations with a learned potential, and not DFT, 7 runs (208 to 209 atoms): 3 to 13 s each on one shared H100.", "r²SCAN single point with a search for lower states in our DFT code, 4 runs (208 to 209 atoms): 9 to 12 s each on one H100.", "HSE06 relaxation in our DFT code, 4 runs (208 to 209 atoms): 12 to 21 s each on one H100.", "HSE06 single point with a search for lower states in our DFT code, 4 runs (208 to 209 atoms): 25 to 43 s each on one H100.", "HISS single point with a search for lower states in our DFT code (208 atoms): 61 s on one H100.", "r²SCAN displacements of hydrogen in our DFT code (208 atoms): 258 s on 16 vCPUs (AMD EPYC)."]}